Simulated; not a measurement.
{"formula": "RbYbO2", "space_group": "R-3m", "property": "surface energy and band edges", "of": {"face": "(1 0 -1 4)", "termination": "O, with RbYb at 0.26 Å beneath it as cut"}, "method": {"name": "r²SCAN on a slab, with HSE06 for the band edges that are marked so", "program": "dft", "known_error": "Magnets with a gap are untested, and on ten faces of other crystals ionisation energies were on average 0.8 eV too low in r²SCAN and 0.4 eV off in HSE06, and up to 1.7 and 1.1 too low."}, "notes": ["The slab was started in the crystal's magnetic order, and no other was tried at the face.", "Its f electrons can settle in other orbitals than the crystal's, which isn't checked directly. In our tests that moved a metal's surface energy by about 0.1 J/m², and made an oxide's far too high.", "The moments are sizes, for each element's outermost atoms, however deep those lie. Each is within a sphere whose radius is about 0.4 of its atom's shortest bond, so a change in that bond at the face changes the value by that alone.", "The cut breaks 7.7 Rb–O (2.89 Å) and 7.7 Yb–O (2.27 Å) bonds per nm², for the two new faces together.", "The slab's atoms weren't shaken in DFT, so any distortion that orders the orbitals at the face may have been missed. In our tests with a U on six faces whose ions have a choice of orbitals, shaking lowered two surface energies, by 12 and 23%.", "The slab is bare and stoichiometric. A learned potential (PET-OMat) chose its cut and starting positions, from which r²SCAN relaxed it, with its middle held. A reconstruction may have been missed.", "The remaining notes are on the crystal's structure and ground state.", "r²SCAN binds trivalent Yb too weakly, by about 0.6 eV for each Yb atom beyond its usual error, and divalent YbCl₂ by 0.4, in our tests against measurement. It also puts Yb's filled 4f levels too high, which narrows the gap of a compound of divalent Yb or closes it.", "Beside the open 4f shell of trivalent Ce, Eu or Yb, the gap in r²SCAN usually opens at the 4f levels, and was 4 to 8 times too narrow in our tests on five oxides.", "With spin–orbit coupling a gap in r²SCAN is usually too narrow, so it needn't be nearer the real one than the gap without.", "r²SCAN can choose the wrong magnetic order, or give one to a crystal that really has none."], "caution": "Some of these results are doubtful; see the notes after them.", "values": {"surface_energy_J_per_m2": 0.56, "ionisation_energy_eV": 2.95, "electron_affinity_eV": 2.34, "ionisation_energy_hse06_eV": 4.34, "electron_affinity_hse06_eV": -0.25, "gap_at_face_eV": 0.62, "tensile_surface_stress_averaged_over_directions_N_per_m": 1.2, "outer_atoms_move_out_from_slab_middle_A": {"O": -0.14}, "moment_within_spheres_of_topmost_atoms_μB": {"Yb": 0.88}, "their_moment_within_spheres_in_the_crystal_μB": {"Yb": 0.91}}, "structure": {"cell": {"a": 3.426, "c": 19.375}, "sites": [["Rb", "3a", 0, 0, 0], ["Yb", "3b", 0, 0, 0.5], ["O", "6c", 0, 0, 0.2244]], "relaxed_in": "r²SCAN", "starting_structure": "a measured one from the Crystallography Open Database", "slab": {"atoms": 32, "thickness_A": 20.2, "surface_cell": {"a": 3.43, "b": 7.57, "gamma": 90.0}}}, "ground_state": {"method": "r²SCAN", "program": "dft", "energy_above_hull_meV_per_atom": 0, "magnetic_order": "ferromagnetic", "kind_of_order_is_decided_in_this_method": false}, "notes_on_the_results": {"notes": ["Those differ slightly, which adds to the error of any difference between the runs, and can by itself fail a check.", "The values leave out spin–orbit coupling, which takes the crystal's gap from 0.62 to 0.39 eV, and can move both band edges.", "The remaining notes are on the crystal's structure and ground state.", "The magnetic order is undecided, since the lowest states are too close to rank with confidence."]}, "run_times": {"this_property": ["The learned potential PET-OMat, first guess at the structure, which DFT may not use (4 atoms): 9 s on 4 vCPUs (AMD EPYC).", "The learned potential PET-OMat, screening and relaxations of candidate slabs, 3 runs (at most 96 atoms): from 23 s (1 face) to 2.3 min (13 faces) on 16 vCPUs (AMD EPYC), summing to 3.6 min.", "r²SCAN relaxation in a fixed cell, 7 runs (spin-polarised, cell with vacuum): from 22 s (16 atoms, 28 k-points, 4 steps) to 3.3 min (56 atoms, 16 k-points, 6 steps) on 16 vCPUs (AMD EPYC), summing to 9.4 min.", "r²SCAN single point, 8 runs (spin-polarised): from 15 s (24 atoms, 15 k-points, cell with vacuum) to 3.4 min (56 atoms, 25 k-points, cell with vacuum) on 16 vCPUs (AMD EPYC), summing to 8.2 min.", "r²SCAN single point (4 atoms, 504 k-points, spin-polarised): 27 s on 4 vCPUs (AMD EPYC).", "r²SCAN single point with band energies, 2 runs (spin-polarised, cell with vacuum): 75 s (32 atoms, 36 k-points, bands at 28 k-points) and 4.1 min (56 atoms, 25 k-points, bands at 20 k-points) on 16 vCPUs (AMD EPYC).", "r²SCAN single point with band energies, 2 runs (4 atoms, bands at 1 k-point, spin-polarised): 5 s (108 k-points) and 10 s (432 k-points) on 4 vCPUs.", "HSE06 single point with band energies (4 atoms, 108 k-points, bands at 3 k-points, spin-polarised): 31 s on 16 vCPUs (AMD EPYC).", "HSE06 single point, with its SCF unconverged, 3 runs (spin-polarised, cell with vacuum): from 4.4 min (24 atoms, 15 k-points) to 16 min (40 atoms, 9 k-points) on 16 vCPUs (AMD EPYC), summing to 36 min.", "HSE06 single point (24 atoms, 15 k-points, spin-polarised, cell with vacuum): 48 min on 16 vCPUs (AMD EPYC).", "r²SCAN single point (16 atoms, 160 k-points, spin-polarised, cell with vacuum): 7.7 min on 16 vCPUs (AMD EPYC).", "r²SCAN single point (24 atoms, 160 k-points, spin-polarised, cell with vacuum): 41 min on 32 vCPUs (AMD EPYC).", "r²SCAN single point, with its SCF unconverged (24 atoms, 160 k-points, spin-polarised, cell with vacuum): 14 min on 16 vCPUs (AMD EPYC).", "Together these used 57 vCPU-hours.", "These runs were for 3 cuts of its faces together."]}}